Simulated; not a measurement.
{"formula": "CsTlAs", "space_group": "C2/m", "property": "refractive index and optical absorption", "method": {"name": "r²SCAN+rVV10 by independent particles, moved to HSE06's gap, without excitons, local fields, phonons or spin–orbit coupling", "program": "dft", "known_error": "In our tests on 54 crystals with direct gaps over 1.2 eV, it missed the refractive index measured below the gap by 3% on average, while Abbe numbers were about a quarter too high, and absorption near the edge was often only half the measured."}, "notes": ["Local fields, which are strong in a molecule or a molecular ion, would lower the index most along its bonds, and can halve the birefringence. If p, d or f levels of Tl form a band edge, spin–orbit coupling mixes them, which can shrink the spread between polarisations.", "Coordinates of k are in the reciprocal axes of the conventional cell."], "caution": "Some of these results are doubtful; see the notes after them.", "structure": {"cell": {"a": 13.242, "b": 7.769, "c": 4.578, "beta": 108.57}, "sites": [["Cs", "4i", 0.1846, 0, 0.6825], ["Tl", "4g", 0, 0.2796, 0], ["As", "4i", 0.4036, 0, 0.3625]], "relaxed_in": "r²SCAN+rVV10", "starting_structure": "a calculated one from the Open Quantum Materials Database"}, "values": {"refractive_index_at_long_wavelengths": 3.5, "electronic_permittivity": 12.2, "refractive_index_at_589_nm": 2.71, "refractive_index_at_589_nm_by_polarisation": {"at 3° from c": 2.18, "along b": 3.04, "nearly perpendicular to the bc plane": 3.05}, "birefringence_at_long_wavelengths": 1.587, "birefringence_at_589_nm": 0.877, "abbe_number": null, "onset_of_direct_absorption_at_1_per_μm_eV": 0.78, "onset_above_band_gap_eV": 0.39, "onset_of_direct_absorption_at_10_per_μm_eV": 0.99, "direct_absorption_at_589_nm_per_μm": 19, "efficiency_of_an_ideal_solar_cell_0.5_μm_thick_by_direct_absorption_percent": 7.4}, "ground_state": {"method": "r²SCAN+rVV10", "program": "dft", "energy_above_hull_meV_per_atom": 15, "magnetic_order": "none"}, "notes_on_the_results": {"notes": ["Every transition is moved up by 0.16 eV, which makes the least direct gap 0.77 eV, as in HSE06. The band gap in HSE06 is 0.39 eV, and without phonons nothing is absorbed between the two.", "The transition across r²SCAN+rVV10's least direct gap, at the zone-boundary point k = (0, 0, 0.5), is allowed: its Kane energy 2|p|²/m is 1.16 eV, as a mean over polarisations.", "Some polarisation reaches 1 per μm at 0.77 eV, and at 0.85 eV all of them do, a spread of 0.08 eV. The first polarisation lies perpendicular to the ab plane and the last nearly perpendicular to the bc plane, 76° apart.", "Up to 8 eV, the mean ε₂, smoothed by 0.1 eV, has peaks of 9.6 at 1.2 eV and 13 at 3.4 eV.", "Light of 589 nm lies above the direct gap, so the index there is the real part of a complex one, which we haven't tested and which can change fast with the wavelength. The mean index rises by 0.3098 from 656 to 486 nm, for an Abbe number of 5.5, which doesn't count, since the crystal absorbs at or near those wavelengths.", "Sunlight (AM1.5G) offers 67.1 mA/cm² above the band gap of 0.39 eV, of which a film 500 nm thick on a mirror, with no reflection at its front, absorbs 55.5 by direct transitions. With only the radiative loss of a perfect absorber with that gap, a film's efficiency would be 7.4%.", "The onsets share the error of HSE06's gap. In our tests on 27 semiconductors to which it gave under 1 eV, HSE06 missed the measured gap by 0.2 eV on average.", "The remaining notes are on the crystal's structure and ground state.", "In r²SCAN+rVV10, a gap as narrow as this crystal's is often half the real one, or less."]}, "run_times": {"this_property": ["HSE06 single point with band energies, 2 runs (6 atoms, 75 k-points): 15 s (bands at 7 k-points) and 16 s (bands at 5 k-points) on 16 vCPUs (AMD EPYC).", "r²SCAN+rVV10 single point with independent-particle optics (6 atoms, 144 k-points, 76 bands, k·p interpolation between the k-points): 48 s on 4 vCPUs (Intel Xeon).", "r²SCAN+rVV10 single point with independent-particle optics (6 atoms, 144 k-points, 1 k-point for the optics, 11 empty bands): 26 s on 4 vCPUs (Intel Xeon).", "Together these used 13 vCPU-minutes."]}}